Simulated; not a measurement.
{"formula": "LiB13C2", "space_group": "Imma", "property": "surface energy and band edges", "of": {"face": "(0 1 1)", "termination": "Li, with 2 B at 0.23 Å beneath it as cut"}, "method": {"name": "r²SCAN on a slab, with HSE06 for the band edges that are marked so", "program": "dft", "known_error": "In our tests on ten faces, ionisation energies were on average 0.4 eV off in HSE06 and 0.8 in r²SCAN, and up to 1.1 and 1.7 too low (MgO), and seven faces' affinities 0.3 and 0.4 eV off on average, and up to 0.9 and 1.2; the surface energy is untested."}, "notes": ["The band edges given are the crystal's own.", "Broken B–B bonds may be left dangling, and a face that rebonds can have a far lower energy and other band edges.", "The surface stress is rough: in our test on one face of a metal, it went from 0.8 to 1.9 N/m with the mesh and the thickness.", "The slab is bare and stoichiometric. A learned potential (PET-OMat) chose its cut and starting positions, from which r²SCAN relaxed it, with its middle held. A reconstruction may have been missed.", "The remaining notes are on the crystal's structure and ground state.", "The gap in r²SCAN is typically 20 to 30% too narrow, by our tests."], "caution": "Some of these results are doubtful; see the notes after them.", "structure": {"cell": {"a": 5.664, "b": 10.81, "c": 8.028}, "sites": [["Li", "4e", 0, 0.25, 0.1962], ["B", "4e", 0, 0.25, 0.8641], ["B", "8h", 0, 0.0738, 0.6772], ["B", "8h", 0, 0.1667, 0.4878], ["B", "16j", 0.1604, 0.0689, 0.3408], ["B", "16j", 0.2469, 0.0717, 0.9485], ["C", "8h", 0, 0.1193, 0.8704]], "relaxed_in": "r²SCAN", "starting_structure": "a calculated one from the Materials Project", "slab": {"atoms": 96, "thickness_A": 19.3, "surface_cell": {"a": 5.66, "b": 7.3, "gamma": 67.2}}}, "values": {"surface_energy_J_per_m2": 3.29, "ionisation_energy_eV": 5.58, "electron_affinity_eV": 2.78, "ionisation_energy_hse06_eV": 5.93, "electron_affinity_hse06_eV": 2.54, "work_function_eV": 4.89, "gap_at_face_eV": 0.0, "tensile_surface_stress_averaged_over_directions_N_per_m": -1.5, "outer_atoms_move_out_from_slab_middle_A": {"Li": -0.19}}, "ground_state": {"method": "r²SCAN", "program": "dft", "energy_above_hull_meV_per_atom": 0, "magnetic_order": "none"}, "notes_on_the_results": {"notes": ["The face has states of its own at the Fermi level. Moments or a larger reconstruction could open a gap and lower the energy.", "HSE06 was run on a mesh that is coarse for a slab with no gap, so its band edges are less sure.", "The cut breaks 31.5 Li–B (2.45 to 2.76 Å) and 26.2 B–B (1.76 to 1.83 Å) bonds per nm², besides 5.2 Li–Li (2.96 Å) contacts, for the two new faces together.", "Another cut of this face gives 3.29 J/m²."]}, "run_times": {"this_property": ["The learned potential PET-OMat, first guess at the structure, which DFT may not use (32 atoms): 11 s on 4 vCPUs (AMD EPYC).", "The learned potential PET-OMat, screening and relaxations of candidate slabs, 3 runs (at most 128 atoms): from 2.4 min (1 face) to 17 min (12 faces) on 16 vCPUs (AMD EPYC), summing to 28 min.", "r²SCAN relaxation in a fixed cell, 10 runs (cell with vacuum): from 13 s (64 atoms, 9 k-points, 10 steps) to 53 s (96 atoms, 9 k-points, 15 steps) on 16 vCPUs (AMD EPYC), summing to 5.2 min.", "r²SCAN single point, 17 runs: from 6 s (64 atoms, 6 k-points, cell with vacuum) to 2.6 min (128 atoms, 64 k-points, cell with vacuum) on 16 vCPUs, summing to 9.3 min.", "r²SCAN single point (32 atoms, 45 k-points): 12 s on 4 vCPUs (AMD EPYC).", "r²SCAN single point with band energies, 2 runs (cell with vacuum): 35 s (96 atoms, 20 k-points, bands at 22 k-points) and 51 s (128 atoms, 9 k-points, bands at 20 k-points) on 16 vCPUs (AMD EPYC).", "r²SCAN single point with band energies, 2 runs (32 atoms, bands at 1 k-point): 8 s (36 k-points) and 9 s (45 k-points) on 4 vCPUs (AMD EPYC).", "HSE06 single point with band energies (32 atoms, 45 k-points, bands at 4 k-points): 18 s on 16 vCPUs (AMD EPYC).", "HSE06 single point, 4 runs (cell with vacuum): from 32 s (64 atoms, 6 k-points) to 83 s (64 atoms, 16 k-points) on 16 vCPUs (AMD EPYC), summing to 4.0 min.", "Together these used 13 vCPU-hours.", "These runs were for 4 cuts of its faces together."]}}